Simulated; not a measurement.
{"subject": "A step of wet etching: the Ge–O bond of GeH₂(GeH₃)–OH, attacked in water by HF₂⁻, with 3 further water molecules", "context": "The cluster is a free molecule that stands for one site of germanium, with no lattice to hold it. The etchant is met in buffered and dilute HF. Clusters and etchants are crossed systematically, so this needn't be a workable etch, and one step's rate isn't a film's etch rate.", "cluster_smiles": "[GeH3][GeH2:1][OH:2]", "etchant_smiles": "[F-:3].F", "numbered_atoms": "1 is the centre, 2 leaves it, and 3 or an atom like it attacks. Protons on N, O, S and halogens are free to move, so the names are of the starting forms.", "total_charge": -1, "method": {"search": "A learned potential (OrbMol-v2), with a correction for the solvent that we fitted to DFT, searched at random for the complexes, intermediates and saddles, with protons passing directly or by way of the other molecules. It kept only paths on which the named etchant breaks the named bond, though a water may bind the centre too, and which leave the cluster's other bonds whole. So an attack by another of the molecules, on another bond or on a capping group may be faster. Most of that search ran on a quicker network that we taught to copy the potential, which then refined the lowest. All structures are closed shells, so no path by way of radicals, or of the solid's own electrons and holes, was searched.", "structures_and_vibrations": "B3LYP-D4 in PySCF, in a C-PCM continuum of water with SMD's radii (but at least 2 Å for metals), then converged the lowest candidates, followed each saddle downhill to both its ends by relaxations in short steps, and gave the vibrations, by differences of its forces. Its basis is def2-SVP on H to F, and def2-TZVP on heavier atoms without the main groups' f functions, with diffuse functions on N, chalcogens and halogens. Every structure, vibration and energy here is from DFT or beyond. ", "energies": "Final energies are single points by PySCF, in the def2-TZVPD basis with density fitting, in SMD's continuum of water at 25 °C, with SMD18's radii for Br and I and at least 2 Å for each metal. Elements past Kr have def2's scalar-relativistic core potentials, and there is no other relativity, no spin–orbit coupling and no counterpoise correction. The second continuum is C-PCM, with 1.2 times the van der Waals radii (1.32 Å for H, and at least 2.4 Å for metals) and no surface tensions. The values in a vacuum are on the same structures. There most ions with two or more negative charges don't bind their last electrons, which only the basis holds in. CCSD(T) is a composite estimate of its basis limit in a vacuum, with ωB97M-V's solvation energy added: Hartree–Fock in quadruple zeta, MP2's correlation extrapolated from triple and quadruple zeta (both by PySCF), and Psi4's DLPNO-CCSD(T) less its local MP2 in triple zeta, with its normal cut-offs, but for a tight one on pairs and looser ones on triples. The bases are jun-cc-pV(n+d)Z for H, B to F and Al to Cl, cc-pwCVnZ for the d block, and aug-cc-pwCVnZ less its highest diffuse shell for the heavier p block, with core potentials from Cu on. The d block's outer cores and the heavier p block's d shells are correlated, and other cores are frozen. On 14 small reactions of ours, the local approximation was 0.014 eV (0.6% of their mean size) from canonical CCSD(T) on average, and at most 0.04 eV (3%), and bound every complex a little too weakly.", "charges_and_bond_orders": "Charges, Wiberg's bond orders (both in intrinsic atomic orbitals) and frontier levels are ωB97M-V's in SMD. Atoms are numbered by their lines in that point's own structure, and angles are in degrees.", "free_energies": "A free energy adds to each method's energy the zero-point and thermal terms of a rigid rotor and harmonic oscillator, with Grimme's free-rotor entropy for soft modes, at 1 mol/L. Each state is the lowest arrangement that was found for it, with no symmetry number or entropy of conformers, so values are for one bond. Changes of conformer and of hydrogen bonds, the moves of protons away from an intermediate's centre or within the reactants' and products' complexes, and a metal's uptake of water are all taken to be fast.", "barriers_and_rates": "The barrier is the largest rise in free energy along the path, from the separate reactants, their complex, or any intermediate that is reached before that rise's top. B3LYP-D4, with estimated thermal terms, judges which minima off the path are so reached. But where such a minimum seemed deep enough to raise the barrier, and its way in lay within about 30 kJ/mol of that top, ωB97M-V at 25 °C settles it for all methods. Every method's barrier is along the path that is lowest by ωB97M-V, which needn't be its own lowest. Rates are Eyring's, with no tunnelling or recrossing. The continuum is that of pure water at 25 °C at every temperature, which is a rough stand-in for a hot or concentrated bath, and its own entropy is counted in the energy. Bringing molecules together costs a gas's entropy here, so a barrier from the separate reactants probably grows too fast with temperature, by roughly 15 kJ/mol in 100 K, and these rates give no reliable activation energy."}, "known_errors": "These calculations missed their check against measurements, in every method. On 31 measured rates of molecules in water, ωB97M-V's barriers are 13 kJ/mol (17%) off on average, which is over a hundredfold in rate. It orders 49 of 53 clearly different pairs of molecules' rates rightly, but its differences are about as far off as the measured ones are large. Against 19 etch rates of Si, Ge and their compounds, each taken as one site's barrier, it's 27 kJ/mol (30%) off, and orders only 16 of 21 clear pairs rightly, so it doesn't predict selectivities. Its 22 activation energies are 30 kJ/mol (51%) too low on average. No molecule tested an oxidation, fluoride's attack on Si, or any bond of Si or Ge but Si–O, and nothing tested HfO₂, ZrO₂, a low-k film or any III–V compound but AlN. In our own tests, three new searches in place of the one, with an earlier and less thorough way of following them up, moved 102 barriers by 4 kJ/mol (6%) on average, 13 of them by over 10, and by at most 26. Converging and vibrating the structures again in a triple-zeta basis on every atom moved 21 smaller cases' barriers by 1.2 kJ/mol (1.4%) on average, and by at most 4. The forces leave out the grid's response. Adding it, on a finer grid, moved 34 structures' free energies by 0.3 kJ/mol on average (0.4% of a typical barrier), and by at most 3.", "separate_reactants": {"about": "The zero of every level is the cluster alone at 1 mol/L, and the etchant together with its waters at 1 mol/L, each in the continuum. The etchant's waters are arranged as in a further search, for forms with fewer hydrogen bonds, whose softer vibrations lower the free energy. ", "cluster": {"centre": "Ge2", "centre's_charge": 0.71, "centre's_neighbours": [{"atoms": "Ge2–O1", "group": "OH, which leaves", "length_ang": 1.837, "bond_order": 0.73, "charge": -0.9, "hydrogen_bonds_accepted": 0}, {"atoms": "Ge2–Ge3", "group": "GeH₃", "length_ang": 2.438, "bond_order": 0.96, "charge": 0.25, "angle_from_the_leaving_atom": 110}, {"atoms": "Ge2–H5", "group": "H", "length_ang": 1.545, "bond_order": 0.93, "charge": -0.11, "angle_from_the_leaving_atom": 107}, {"atoms": "Ge2–H6", "group": "H", "length_ang": 1.539, "bond_order": 0.95, "charge": -0.1, "angle_from_the_leaving_atom": 102}], "highest_filled_eV": -9.608, "lowest_empty_eV": 1.107}, "etchant_with_its_waters": {"molecules": "HF₂⁻ + 3 H₂O", "highest_filled_eV": -11.33, "imaginary_modes_counted_as_real_per_cm": ["52i"]}}, "mechanism": "associative: the centre takes a new group, and the bond breaks afterwards", "lowest_path_found": [{"point": "the reactants' complex", "molecules": "Ge₂H₆O + HF₂⁻ + 3 H₂O", "free_energy_at_25_C_kJ_per_mol": {"ωB97M-V": 28.6, "PBE0-D3(BJ)": 24.5, "r²SCAN-D4": 20.1, "LC-ωPBE-D3(BJ)": 31.5, "ωB97M-V in C-PCM": 27.4}, "energy_without_thermal_terms_by_ωB97M-V_kJ_per_mol": -37.8, "centre": "Ge2", "centre's_charge": 0.7, "centre's_neighbours": [{"atoms": "Ge2–O3", "group": "OH, which leaves", "length_ang": 1.835, "bond_order": 0.72, "charge": -0.84, "hydrogen_bonds_accepted": 2}, {"atoms": "Ge2–Ge1", "group": "GeH₃", "length_ang": 2.436, "bond_order": 0.97, "charge": 0.25, "angle_from_the_leaving_atom": 107}, {"atoms": "Ge2–H12", "group": "H", "length_ang": 1.544, "bond_order": 0.93, "charge": -0.1, "angle_from_the_leaving_atom": 107}, {"atoms": "Ge2–H13", "group": "H", "length_ang": 1.539, "bond_order": 0.95, "charge": -0.09, "angle_from_the_leaving_atom": 103}], "imaginary_modes_counted_as_real_per_cm": ["11i"]}, {"point": "held point 1", "what": "No lower saddle was found for this part, in which Ge2–F5 forms and H15 moves from F4 to O3. In its place this is the structure relaxed with Ge2–F5 held apart, from which DFT falls to the bonded side when it's let go.", "force_left_on_that_bond_eV_per_ang": 0.07, "free_energy_at_25_C_kJ_per_mol": {"ωB97M-V": 64.6, "PBE0-D3(BJ)": 64.1, "r²SCAN-D4": 61.4, "LC-ωPBE-D3(BJ)": 65.5, "ωB97M-V in C-PCM": 69.2}, "energy_without_thermal_terms_by_ωB97M-V_kJ_per_mol": -0.2, "centre": "Ge2", "centre's_charge": 0.68, "centre's_neighbours": [{"atoms": "Ge2–O3", "group": "OH, which leaves", "length_ang": 1.876, "bond_order": 0.65, "charge": -0.79, "hydrogen_bonds_accepted": 1}, {"atoms": "Ge2–Ge1", "group": "GeH₃", "length_ang": 2.434, "bond_order": 0.97, "charge": 0.27, "angle_from_the_leaving_atom": 107}, {"atoms": "Ge2–F5", "group": "F", "length_ang": 3.368, "bond_order": 0, "charge": -0.75, "hydrogen_bonds_accepted": 2, "angle_from_the_leaving_atom": 156}, {"atoms": "Ge2–H12", "group": "H", "length_ang": 1.542, "bond_order": 0.94, "charge": -0.09, "angle_from_the_leaving_atom": 104}, {"atoms": "Ge2–H13", "group": "H", "length_ang": 1.532, "bond_order": 0.95, "charge": -0.08, "angle_from_the_leaving_atom": 99}], "other_imaginary_modes_counted_as_real_per_cm": ["17i"]}, {"point": "intermediate 1", "what": "an adduct", "molecules": "Ge₂H₇OF + F⁻ + 3 H₂O", "free_energy_at_25_C_kJ_per_mol": {"ωB97M-V": 34.9, "PBE0-D3(BJ)": 38.0, "r²SCAN-D4": 32.0, "LC-ωPBE-D3(BJ)": 41.2, "ωB97M-V in C-PCM": 30.1}, "energy_without_thermal_terms_by_ωB97M-V_kJ_per_mol": -40.1, "centre": "Ge2", "centre's_charge": 0.73, "centre's_neighbours": [{"atoms": "Ge2–O3", "group": "OH₂, which leaves", "length_ang": 2.399, "bond_order": 0.21, "charge": -0.77, "hydrogen_bonds_accepted": 0}, {"atoms": "Ge2–Ge1", "group": "GeH₃", "length_ang": 2.432, "bond_order": 0.97, "charge": 0.26, "angle_from_the_leaving_atom": 87}, {"atoms": "Ge2–F4", "group": "F", "length_ang": 1.885, "bond_order": 0.47, "charge": -0.67, "hydrogen_bonds_accepted": 0, "angle_from_the_leaving_atom": 175}, {"atoms": "Ge2–H12", "group": "H", "length_ang": 1.535, "bond_order": 0.94, "charge": -0.1, "angle_from_the_leaving_atom": 81}, {"atoms": "Ge2–H13", "group": "H", "length_ang": 1.535, "bond_order": 0.94, "charge": -0.1, "angle_from_the_leaving_atom": 81}]}, {"point": "held point 2", "what": "No lower saddle was found for this part, in which Ge2–O3 breaks. In its place this is the structure relaxed with Ge2–O3 held apart, from which DFT falls to the bonded side when it's let go.", "force_left_on_that_bond_eV_per_ang": 0.07, "free_energy_at_25_C_kJ_per_mol": {"ωB97M-V": 37.0, "PBE0-D3(BJ)": 42.3, "r²SCAN-D4": 36.7, "LC-ωPBE-D3(BJ)": 41.8, "ωB97M-V in C-PCM": 45.5}, "energy_without_thermal_terms_by_ωB97M-V_kJ_per_mol": -31.0, "centre": "Ge2", "centre's_charge": 0.73, "centre's_neighbours": [{"atoms": "Ge2–O3", "group": "OH₂, which leaves", "length_ang": 3.458, "bond_order": 0, "charge": -0.84, "hydrogen_bonds_accepted": 0}, {"atoms": "Ge2–Ge1", "group": "GeH₃", "length_ang": 2.437, "bond_order": 0.97, "charge": 0.27, "angle_from_the_leaving_atom": 78}, {"atoms": "Ge2–F4", "group": "F", "length_ang": 1.835, "bond_order": 0.56, "charge": -0.6, "hydrogen_bonds_accepted": 1, "angle_from_the_leaving_atom": 169}, {"atoms": "Ge2–H12", "group": "H", "length_ang": 1.54, "bond_order": 0.94, "charge": -0.09, "angle_from_the_leaving_atom": 87}, {"atoms": "Ge2–H13", "group": "H", "length_ang": 1.534, "bond_order": 0.94, "charge": -0.09, "angle_from_the_leaving_atom": 69}]}, {"point": "the products' complex", "molecules": "Ge₂H₅F₂⁻ + 4 H₂O", "free_energy_at_25_C_kJ_per_mol": {"ωB97M-V": 14.3, "PBE0-D3(BJ)": 23.5, "r²SCAN-D4": 14.0, "LC-ωPBE-D3(BJ)": 22.3, "ωB97M-V in C-PCM": 13.5}, "energy_without_thermal_terms_by_ωB97M-V_kJ_per_mol": -57.4, "centre": "Ge2", "centre's_charge": 0.74, "centre's_neighbours": [{"atoms": "Ge2–O3", "group": "OH₂, which leaves", "length_ang": 3.862, "bond_order": 0, "charge": -0.8, "hydrogen_bonds_accepted": 1}, {"atoms": "Ge2–Ge1", "group": "GeH₃", "length_ang": 2.434, "bond_order": 0.97, "charge": 0.24}, {"atoms": "Ge2–F4", "group": "F", "length_ang": 1.965, "bond_order": 0.39, "charge": -0.67, "hydrogen_bonds_accepted": 1}, {"atoms": "Ge2–F5", "group": "F", "length_ang": 2.094, "bond_order": 0.3, "charge": -0.64, "hydrogen_bonds_accepted": 2}, {"atoms": "Ge2–H12", "group": "H", "length_ang": 1.536, "bond_order": 0.94, "charge": -0.1}, {"atoms": "Ge2–H13", "group": "H", "length_ang": 1.534, "bond_order": 0.93, "charge": -0.11}]}], "barrier": {"at_25_C_kJ_per_mol": {"ωB97M-V": 64.6, "PBE0-D3(BJ)": 64.1, "r²SCAN-D4": 61.4, "LC-ωPBE-D3(BJ)": 65.5, "ωB97M-V in C-PCM": 69.2}, "range_over_the_methods_kJ_per_mol": 7.8, "that_range_as_percent_of_ωB97M-V's_barrier": 12, "by_ωB97M-V_it_runs": "from the separate reactants to held point 1", "its_parts_by_ωB97M-V_kJ_per_mol": {"energy_in_a_vacuum": 4.8, "the_continuum": -5.0, "zero_point_energy": 7.7, "thermal_enthalpy": -3.3, "minus_T_times_entropy": 60.5}, "the_same_rise_by_the_structures'_B3LYP-D4_kJ_per_mol": 62.0}, "rates": [{"celsius": 25, "barrier_by_ωB97M-V_kJ_per_mol": 64.6, "log10_of_the_rate_per_second_with_1_mol_per_L_of_etchant": {"ωB97M-V": 1.5, "PBE0-D3(BJ)": 1.6, "r²SCAN-D4": 2.0, "LC-ωPBE-D3(BJ)": 1.3, "ωB97M-V in C-PCM": 0.7}, "log10_of_the_dilute_rate_constant_from_the_separate_reactants_by_ωB97M-V_L_per_mol_s": 1.5}, {"celsius": 80, "barrier_by_ωB97M-V_kJ_per_mol": 75.6, "log10_of_the_rate_per_second_with_1_mol_per_L_of_etchant": {"ωB97M-V": 1.7, "PBE0-D3(BJ)": 1.8, "r²SCAN-D4": 2.2, "LC-ωPBE-D3(BJ)": 1.6, "ωB97M-V in C-PCM": 1.0}}], "another_path": {"mechanism": "associative: the centre takes a new group, and the bond breaks afterwards", "points": ["the reactants' complex", {"point": "held point 3", "what": "No lower saddle was found for this part, in which Ge2–O6 forms and H15 moves from F5 to O3. In its place this is the structure relaxed with Ge2–O6 held apart, from which DFT falls to the bonded side when it's let go.", "force_left_on_that_bond_eV_per_ang": 0.05, "free_energy_at_25_C_kJ_per_mol": {"ωB97M-V": 67.4, "PBE0-D3(BJ)": 65.1, "r²SCAN-D4": 63.8, "LC-ωPBE-D3(BJ)": 67.5, "ωB97M-V in C-PCM": 70.6}, "energy_without_thermal_terms_by_ωB97M-V_kJ_per_mol": 2.1, "note": "By ωB97M-V, with the thermal terms, it lies under a neighbouring minimum, and so is no barrier from that side.", "centre": "Ge2", "centre's_charge": 0.68, "centre's_neighbours": [{"atoms": "Ge2–O3", "group": "OH, which leaves", "length_ang": 1.876, "bond_order": 0.65, "charge": -0.79, "hydrogen_bonds_accepted": 1}, {"atoms": "Ge2–Ge1", "group": "GeH₃", "length_ang": 2.435, "bond_order": 0.97, "charge": 0.26, "angle_from_the_leaving_atom": 106}, {"atoms": "Ge2–O6", "group": "OH₂", "length_ang": 3.458, "bond_order": 0, "charge": -0.87, "hydrogen_bonds_accepted": 0, "angle_from_the_leaving_atom": 172}, {"atoms": "Ge2–H12", "group": "H", "length_ang": 1.538, "bond_order": 0.95, "charge": -0.09, "angle_from_the_leaving_atom": 104}, {"atoms": "Ge2–H13", "group": "H", "length_ang": 1.533, "bond_order": 0.95, "charge": -0.08, "angle_from_the_leaving_atom": 100}]}, {"point": "intermediate 2", "what": "an adduct", "molecules": "Ge₂H₉O₂⁺ + 2 F⁻ + 2 H₂O", "free_energy_at_25_C_kJ_per_mol": {"ωB97M-V": 69.3, "PBE0-D3(BJ)": 67.5, "r²SCAN-D4": 61.5, "LC-ωPBE-D3(BJ)": 70.3, "ωB97M-V in C-PCM": 64.4}, "energy_without_thermal_terms_by_ωB97M-V_kJ_per_mol": -4.5, "centre": "Ge2", "centre's_charge": 0.65, "centre's_neighbours": [{"atoms": "Ge2–O3", "group": "OH₂, which leaves", "length_ang": 2.088, "bond_order": 0.39, "charge": -0.74, "hydrogen_bonds_accepted": 0}, {"atoms": "Ge2–Ge1", "group": "GeH₃", "length_ang": 2.431, "bond_order": 0.98, "charge": 0.28, "angle_from_the_leaving_atom": 97}, {"atoms": "Ge2–O6", "group": "OH₂", "length_ang": 2.198, "bond_order": 0.32, "charge": -0.75, "hydrogen_bonds_accepted": 0, "angle_from_the_leaving_atom": 176}, {"atoms": "Ge2–H12", "group": "H", "length_ang": 1.529, "bond_order": 0.94, "charge": -0.09, "angle_from_the_leaving_atom": 88}, {"atoms": "Ge2–H13", "group": "H", "length_ang": 1.532, "bond_order": 0.95, "charge": -0.09, "angle_from_the_leaving_atom": 91}]}, {"point": "saddle 1", "what": "Between the two ends of its descents, Ge2–F5 forms and Ge2–O6 breaks.", "unstable_mode_per_cm": "48i", "that_mode_mostly_changes": ["Ge2–F5"], "free_energy_at_25_C_kJ_per_mol": {"ωB97M-V": 67.0, "PBE0-D3(BJ)": 65.8, "r²SCAN-D4": 63.5, "LC-ωPBE-D3(BJ)": 66.8, "ωB97M-V in C-PCM": 73.0}, "energy_without_thermal_terms_by_ωB97M-V_kJ_per_mol": -0.1, "note": "By ωB97M-V, with the thermal terms, it lies under a neighbouring minimum, and so is no barrier from that side.", "centre": "Ge2", "centre's_charge": 0.68, "centre's_neighbours": [{"atoms": "Ge2–O3", "group": "OH, which leaves", "length_ang": 1.88, "bond_order": 0.65, "charge": -0.79, "hydrogen_bonds_accepted": 1}, {"atoms": "Ge2–Ge1", "group": "GeH₃", "length_ang": 2.435, "bond_order": 0.97, "charge": 0.26, "angle_from_the_leaving_atom": 105}, {"atoms": "Ge2–F5", "group": "F", "length_ang": 3.474, "bond_order": 0, "charge": -0.76, "hydrogen_bonds_accepted": 2, "angle_from_the_leaving_atom": 154}, {"atoms": "Ge2–O6", "group": "OH₂", "length_ang": 3.679, "bond_order": 0, "charge": -0.88, "hydrogen_bonds_accepted": 0, "angle_from_the_leaving_atom": 164}, {"atoms": "Ge2–H12", "group": "H", "length_ang": 1.531, "bond_order": 0.95, "charge": -0.08, "angle_from_the_leaving_atom": 99}, {"atoms": "Ge2–H13", "group": "H", "length_ang": 1.538, "bond_order": 0.95, "charge": -0.08, "angle_from_the_leaving_atom": 104}]}, "intermediate 1", "held point 2", "the products' complex"], "barrier_at_25_C_kJ_per_mol": {"ωB97M-V": 69.3, "PBE0-D3(BJ)": 67.5, "r²SCAN-D4": 63.8, "LC-ωPBE-D3(BJ)": 70.3, "ωB97M-V in C-PCM": 73.0}}, "net_reaction": {"about": "That bond's reaction with the neutral reagent, between separate molecules in the continuum with no explicit water, each at 1 mol/L but for water, which is pure. Against eight measured equilibria, ωB97M-V's net reactions are 28 kJ/mol (109%) too favourable for the four in which HF replaces a borate's OH, and 6 (47%) off on average for the rest. Against the NBS tables (Wagman et al., J. Phys. Chem. Ref. Data 11, Suppl. 2, 1982), ωB97M-V in SMD hydrates a lone HF 14 kJ/mol (43%) too weakly, and a water 4 kJ/mol (16%) too strongly, which by itself makes the side with HF too high.", "smiles": "F + [OH][GeH2][GeH3] >> O + [F][GeH2][GeH3]", "free_energy_at_25_C_kJ_per_mol": {"ωB97M-V": -34.3, "PBE0-D3(BJ)": -31.3, "r²SCAN-D4": -33.8, "LC-ωPBE-D3(BJ)": -33.4, "CCSD(T)": -29.6, "ωB97M-V in C-PCM": -30.1}, "energy_without_thermal_terms_by_ωB97M-V_kJ_per_mol": -41.4}, "other_saddles_or_held_points": {"about": "These are the structures' own B3LYP-D4 energies, with no thermal terms, above the reactants' complex. None is on the paths above.", "list": [{"between": ["the reactants' complex", "an adduct"], "is_a_saddle": false, "energy_kJ_per_mol": 32.2, "changing_bonds_ang": ["Ge–F 3.37"]}, {"between": ["intermediate 2", "a side reaction's product"], "is_a_saddle": false, "energy_kJ_per_mol": 37.5, "changing_bonds_ang": ["Ge–O 3.46"]}, {"between": ["the products' complex", "an adduct"], "is_a_saddle": true, "energy_kJ_per_mol": 44.7, "changing_bonds_ang": ["Ge–O 3.26", "Ge–F 3.34", "O–H 1.04", "F–H 1.41"]}]}, "starts_in_the_search": 9895, "doubts": ["Some of these results are doubtful; see the notes after them."], "series": ["Ge–OH, with H or GeH₃ on the centre, in which what changes is the number of GeH₃ groups on the centre", "GeH₂(GeH₃)–OH with each etchant"], "structures_ang": {"the separate cluster": ["O 1.021 1.671 0.957", "Ge -0.526 0.808 0.470", "Ge 0.019 -1.160 -0.861", "H 1.632 1.067 1.407", "H -1.287 0.465 1.771", "H -1.271 1.908 -0.305", "H 0.928 -2.103 -0.048", "H -1.270 -1.915 -1.242", "H 0.755 -0.741 -2.148"], "the reactants' complex": ["Ge -2.389 0.808 2.045", "Ge -1.265 -1.312 1.624", "O -0.062 -1.024 0.269", "F 2.934 0.532 -1.741", "F 1.154 1.421 -2.872", "O 2.082 -2.043 -1.197", "O 1.977 0.818 0.836", "O -1.100 0.539 -1.711", "H -3.014 1.325 0.734", "H -1.371 1.848 2.553", "H -3.502 0.639 3.097", "H -2.216 -2.436 1.158", "H -0.376 -1.811 2.777", "H -0.471 -0.484 -0.458", "H 2.025 0.996 -2.336", "H 2.457 -1.169 -1.436", "H 1.313 -1.809 -0.633", "H 1.241 0.173 0.736", "H 2.414 0.785 -0.041", "H -1.529 1.282 -1.259", "H -0.302 0.922 -2.146"], "held point 1": ["Ge -1.355 -0.919 1.130", "Ge -0.166 1.146 0.633", "O 1.062 1.432 2.022", "F 3.022 0.032 1.884", "F -1.441 -0.351 -2.101", "O -2.984 1.668 -1.822", "O 0.916 -1.261 -2.271", "O 2.410 -1.970 -0.047", "H -1.278 -1.139 2.657", "H -2.834 -0.780 0.729", "H -0.725 -2.127 0.422", "H -1.055 2.405 0.651", "H 0.797 1.160 -0.558", "H 0.652 1.375 2.901", "H 2.196 0.627 1.974", "H -2.667 2.161 -1.052", "H -2.356 0.886 -1.907", "H 1.407 -0.625 -2.810", "H -0.018 -0.877 -2.197", "H 1.853 -1.631 -0.787", "H 2.564 -1.213 0.547"], "intermediate 1": ["Ge -1.080 -0.424 -1.679", "Ge -2.603 -0.915 0.152", "O -0.810 -0.318 1.630", "F -4.109 -1.425 -0.862", "F 2.475 0.789 0.386", "O 1.594 -1.531 1.079", "O 0.389 2.109 1.134", "O 2.557 1.093 -2.194", "H -1.805 -0.616 -3.027", "H 0.134 -1.368 -1.629", "H -0.580 1.030 -1.589", "H -3.283 0.235 0.906", "H -2.465 -2.236 0.921", "H 0.002 -0.863 1.474", "H 2.520 0.970 -1.205", "H 2.076 -1.805 1.873", "H 1.999 -0.652 0.814", "H 0.612 2.600 1.938", "H 1.238 1.651 0.858", "H -0.489 0.608 1.492", "H 1.629 1.069 -2.472"], "held point 2": ["Ge 0.572 -0.855 -1.540", "Ge 2.102 -0.155 0.224", "O 1.077 2.875 -1.089", "F 2.417 -1.696 1.171", "F -1.412 -0.181 1.206", "O -0.920 2.283 0.703", "O -0.142 -2.112 2.419", "O -3.113 -1.194 -0.461", "H -0.428 0.262 -1.867", "H 1.400 -1.182 -2.798", "H -0.168 -2.120 -1.079", "H 3.522 0.235 -0.224", "H 1.578 0.776 1.325", "H 0.348 2.626 -0.469", "H -0.608 -1.367 1.951", "H -1.768 2.660 0.427", "H 0.913 2.340 -1.879", "H -1.113 1.315 0.893", "H 0.764 -2.093 2.064", "H -2.575 -1.610 -1.150", "H -2.445 -0.807 0.173"], "the products' complex": ["Ge 0.367 -1.076 -1.256", "Ge 0.942 -0.767 1.089", "O 0.158 2.513 -0.793", "F 2.858 -0.576 0.699", "F -1.092 -0.878 1.571", "O -1.873 1.545 0.824", "O 2.898 1.967 -0.330", "O -2.613 -2.714 0.396", "H -1.022 -0.495 -1.580", "H 1.412 -0.407 -2.170", "H 0.341 -2.585 -1.587", "H 1.174 -1.995 1.982", "H 0.919 0.604 1.775", "H -0.554 2.140 -0.216", "H 2.955 1.055 0.026", "H -2.687 1.459 0.305", "H -0.021 2.142 -1.669", "H -1.654 0.623 1.111", "H 1.935 2.123 -0.450", "H -2.404 -2.652 -0.548", "H -2.041 -2.029 0.820"], "held point 3": ["Ge 1.567 0.243 1.396", "Ge 1.000 -1.113 -0.546", "O 0.347 -2.742 0.117", "F -0.451 2.479 -1.828", "F -1.754 -2.669 1.298", "O 1.983 1.783 -2.159", "O -1.621 1.733 0.278", "O -3.145 -0.550 0.039", "H 1.830 1.701 0.981", "H 0.410 0.188 2.408", "H 2.838 -0.336 2.050", "H 2.188 -1.526 -1.431", "H -0.205 -0.657 -1.377", "H 1.012 -3.227 0.634", "H -0.854 -2.712 0.815", "H 1.025 2.056 -2.009", "H 2.389 1.824 -1.281", "H -1.161 2.046 -0.571", "H -2.164 2.479 0.569", "H -2.580 0.256 0.120", "H -2.652 -1.255 0.498"], "intermediate 2": ["Ge 0.676 1.856 -0.755", "Ge -0.975 0.819 0.695", "O 0.138 0.945 2.456", "F 1.996 -0.553 2.405", "F -1.472 -1.221 -2.474", "O -2.268 0.607 -1.070", "O 0.183 -2.663 -1.138", "O 2.435 -1.367 -0.079", "H 0.914 0.985 -2.001", "H 0.137 3.228 -1.207", "H 2.002 2.059 0.000", "H -1.050 -0.695 0.901", "H -2.092 1.666 1.313", "H 0.466 1.841 2.636", "H 1.000 0.284 2.447", "H -3.180 0.402 -0.811", "H -1.951 -0.180 -1.683", "H -0.471 -2.100 -1.651", "H -0.334 -3.052 -0.418", "H 1.610 -1.785 -0.412", "H 2.237 -1.076 0.846"], "saddle 1": ["Ge -1.184 -0.935 0.963", "Ge -0.256 1.280 0.561", "O 0.789 1.652 2.079", "F 2.662 0.145 2.300", "F -0.744 0.299 -2.735", "O -3.012 1.079 -1.867", "O 0.883 -1.462 -1.937", "O 3.062 -0.902 -0.328", "H -2.046 -0.864 2.240", "H -2.060 -1.399 -0.213", "H -0.037 -1.936 1.187", "H 0.814 1.425 -0.523", "H -1.279 2.428 0.521", "H 0.262 1.670 2.895", "H 1.869 0.785 2.241", "H -3.202 0.529 -1.094", "H -2.114 0.758 -2.191", "H 0.216 -0.760 -2.237", "H 0.347 -2.188 -1.586", "H 2.222 -1.049 -0.823", "H 2.809 -0.557 0.547"]}, "notes_on_the_results": {"doubts": ["The highest point of the climb is held point 1, and no saddle, so the barrier is only a rough one."]}, "run_times": ["search by a learned potential (OrbMol-v2) plus a model of solvation, 2 runs (12 to 21 atoms): 333 to 1,332 s each on 16 vCPUs (AMD EPYC).", "convergence of saddles, with the descents to their ends, by B3LYP-D4 in C-PCM water, in PySCF, 8 runs (21 atoms): 246 to 973 s each on 8 vCPUs (AMD EPYC, Intel Xeon).", "relaxation of the lowest candidates by B3LYP-D4 in C-PCM water, in PySCF, 5 runs (21 atoms): 39 to 403 s each on 8 vCPUs (AMD EPYC, Intel Xeon).", "vibrations by B3LYP-D4 in C-PCM water, in PySCF, 8 runs (21 atoms): 363 to 479 s each on 16 vCPUs (AMD EPYC, Intel Xeon).", "def2-TZVPD single points in PySCF, in four functionals in SMD water, and in ωB97M-V also in C-PCM and a vacuum, 15 runs (2 to 21 atoms): 11 to 601 s each on 4 vCPUs (AMD EPYC, Intel Xeon).", "search by a learned potential (OrbMol-v2) plus a model of solvation, 4 runs (2 to 9 atoms): 10 to 151 s each on 4 vCPUs (AMD EPYC).", "relaxation of the lowest candidates by B3LYP-D4 in C-PCM water, in PySCF, 5 runs (2 to 12 atoms): 12 to 105 s each on 4 vCPUs (AMD EPYC).", "vibrations by B3LYP-D4 in C-PCM water, in PySCF, 5 runs (2 to 12 atoms): 7 to 189 s each on 4 vCPUs (AMD EPYC)."]}